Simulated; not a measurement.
{"series": "AlN with n Li on cation sites and 2n Hf on cation sites, in a cell of 48 formula units, stress-free", "what_changes": "the number n", "about": "These values are gathered from the members' own records, and the series may have further members that aren't given here. A pair of members is compared in the methods that have both. The methods disagree on it if two put it in opposite orders, each by more than any stated margin, and it's otherwise too close to tell if one is within that margin. Signs are counted likewise. A percentage is null where the mean size is within the margin. Agreement between methods doesn't show that they're right.", "quantities": [{"quantity": "the rock salt phase's energy over the wurtzite phase's, in meV per formula unit", "methods_and_checks": ["DFT, from structures that the learned potential PET-MAD proposed. Each semilocal functional has its own relaxations, and any other method is a single point on those of r²SCAN+rVV10. Rock salt's cations are always quasi-random. The nearest checks against measurements follow, for r²SCAN+rVV10. The dopant's share past which rock salt is lower than wurtzite, against where it first appears in films: 33% off on 4 values (mark 25%). This missed our marks. It's 49% against 35 to 40% in AlScN, 37% against 58% in ZnMgO, and 19% against 30% in AlCrN."], "members": [{"member": "n = 0 (Al48N48)", "r²SCAN+rVV10": 300.9, "r²SCAN": 342.2, "PBEsol": 208.7, "LDA": 194.0, "HSE06": 290.4, "RPA@r²SCAN": 313.4}, {"member": "n = 1 (Al45Hf2LiN48)", "r²SCAN+rVV10": 261.9, "r²SCAN": 303.8, "PBEsol": 172.1, "LDA": 157.7, "HSE06": 254.1}, {"member": "n = 2 (Al42Hf4Li2N48)", "r²SCAN+rVV10": 233.2, "r²SCAN": 275.7, "PBEsol": 146.3, "LDA": 132.2, "HSE06": 228.3}, {"member": "n = 4 (Al36Hf8Li4N48)", "r²SCAN+rVV10": 151.6, "r²SCAN": 195.0, "PBEsol": 73.0, "LDA": 58.0, "HSE06": 152.5}, {"member": "n = 6 (Al30Hf12Li6N48)", "r²SCAN+rVV10": 67.5, "r²SCAN": 110.1, "PBEsol": 4.5, "LDA": -10.0, "HSE06": 74.3}], "agreement": {"margin": 2.0, "all methods": {"on_each_member's_sign": {"agree": 4, "disagree": 1}, "on_each_pair's_order": {"agree": 10, "disagree": 0}}, "r²SCAN against r²SCAN+rVV10": {"on_each_member's_sign": {"agree": 5, "disagree": 0}, "on_each_pair's_order": {"agree": 10, "disagree": 0}, "mean_difference": 42.3, "mean_absolute_difference_as_percent_of_the_mean_size": 20.9, "mean_absolute_difference_in_changes_between_members_as_percent_of_their_mean_size": 0.8}, "PBEsol against r²SCAN+rVV10": {"on_each_member's_sign": {"agree": 5, "disagree": 0}, "on_each_pair's_order": {"agree": 10, "disagree": 0}, "mean_difference": -82.1, "mean_absolute_difference_as_percent_of_the_mean_size": 40.4, "mean_absolute_difference_in_changes_between_members_as_percent_of_their_mean_size": 12.1}, "LDA against r²SCAN+rVV10": {"on_each_member's_sign": {"agree": 4, "disagree": 1}, "on_each_pair's_order": {"agree": 10, "disagree": 0}, "mean_difference": -96.6, "mean_absolute_difference_as_percent_of_the_mean_size": 47.6, "mean_absolute_difference_in_changes_between_members_as_percent_of_their_mean_size": 12.0}, "HSE06 against r²SCAN+rVV10": {"on_each_member's_sign": {"agree": 5, "disagree": 0}, "on_each_pair's_order": {"agree": 10, "disagree": 0}, "mean_difference": -3.1, "mean_absolute_difference_as_percent_of_the_mean_size": 3.0, "mean_absolute_difference_in_changes_between_members_as_percent_of_their_mean_size": 7.5}}}, {"quantity": "the wurtzite phase's gap, in eV", "methods_and_checks": ["DFT, from structures that the learned potential PET-MAD proposed. Each semilocal functional has its own relaxations, and any other method is a single point on those of r²SCAN+rVV10. The gap counts a defect's level. The nearest checks against measurements follow. The HSE06 gap, against AlScN, AlBN, AlYN and ZnMgO films: 12% off on 13 values (mark 10%); the changes are 39% off; 7 of 8 go the right way. This missed our marks."], "members": [{"member": "n = 0 (Al48N48)", "r²SCAN+rVV10": 4.89, "r²SCAN": 4.9, "PBEsol": 4.11, "LDA": 4.42, "HSE06": 5.63, "G₀W₀@r²SCAN": 6.42}, {"member": "n = 1 (Al45Hf2LiN48)", "r²SCAN+rVV10": 3.78, "r²SCAN": 3.8, "PBEsol": 3.19, "LDA": 3.26, "HSE06": 4.61}, {"member": "n = 2 (Al42Hf4Li2N48)", "r²SCAN+rVV10": 3.46, "r²SCAN": 3.48, "PBEsol": 2.97, "LDA": 2.97, "HSE06": 4.3}, {"member": "n = 4 (Al36Hf8Li4N48)", "r²SCAN+rVV10": 1.97, "r²SCAN": 1.99, "PBEsol": 1.65, "LDA": 1.64, "HSE06": 2.7}, {"member": "n = 6 (Al30Hf12Li6N48)", "r²SCAN+rVV10": 2.05, "r²SCAN": 2.08, "PBEsol": 1.68, "LDA": 1.65, "HSE06": 2.75}], "agreement": {"margin": 0.03, "all methods": {"on_each_member's_sign": {"agree": 5, "disagree": 0}, "on_each_pair's_order": {"agree": 9, "disagree": 0, "too_close_to_tell": 1}}, "r²SCAN against r²SCAN+rVV10": {"on_each_member's_sign": {"agree": 5, "disagree": 0}, "on_each_pair's_order": {"agree": 10, "disagree": 0}, "mean_difference": 0.02, "mean_absolute_difference_as_percent_of_the_mean_size": 0.6, "mean_absolute_difference_in_changes_between_members_as_percent_of_their_mean_size": 0.5}, "PBEsol against r²SCAN+rVV10": {"on_each_member's_sign": {"agree": 5, "disagree": 0}, "on_each_pair's_order": {"agree": 9, "disagree": 0, "too_close_to_tell": 1}, "mean_difference": -0.51, "mean_absolute_difference_as_percent_of_the_mean_size": 15.8, "mean_absolute_difference_in_changes_between_members_as_percent_of_their_mean_size": 15.1}, "LDA against r²SCAN+rVV10": {"on_each_member's_sign": {"agree": 5, "disagree": 0}, "on_each_pair's_order": {"agree": 9, "disagree": 0, "too_close_to_tell": 1}, "mean_difference": -0.442, "mean_absolute_difference_as_percent_of_the_mean_size": 13.7, "mean_absolute_difference_in_changes_between_members_as_percent_of_their_mean_size": 6.2}, "HSE06 against r²SCAN+rVV10": {"on_each_member's_sign": {"agree": 5, "disagree": 0}, "on_each_pair's_order": {"agree": 10, "disagree": 0}, "mean_difference": 0.768, "mean_absolute_difference_as_percent_of_the_mean_size": 23.8, "mean_absolute_difference_in_changes_between_members_as_percent_of_their_mean_size": 5.0}}}, {"quantity": "the barrier to uniform reversal by the layered hexagonal structure, in meV per formula unit", "methods_and_checks": ["DFT, from structures that the learned potential PET-MAD proposed. Each semilocal functional has its own relaxations, and any other method is a single point on those of r²SCAN+rVV10. A barrier is its top over the starting state, so it leaves out the larger climb from any lower structure on the way. Barriers have no measured values. The nearest checks against measurements follow, for r²SCAN+rVV10. The steepest slope of a uniform reversal's energy against its polarisation, in stress-free cells, against alloy films' coercive fields: 4.0 times as large on 9 values (mark 50%). This missed our marks. In clamped AlScN it's 6 times. Films switch by nuclei and moving walls. That slope's relative changes, against those of coercive fields: the changes are 39% off; 12 of 14 go the right way. This met our marks."], "members": [{"member": "n = 0 (Al48N48)", "r²SCAN+rVV10": 226.2, "r²SCAN": 234.8, "PBEsol": 194.5, "LDA": 194.1, "HSE06": 223.6, "RPA@r²SCAN": 243.0}, {"member": "n = 1 (Al45Hf2LiN48)", "r²SCAN+rVV10": 181.7, "r²SCAN": 190.5, "PBEsol": 150.7, "LDA": 148.9, "HSE06": 178.8}, {"member": "n = 2 (Al42Hf4Li2N48)", "r²SCAN+rVV10": 160.3, "r²SCAN": 169.4, "PBEsol": 129.1, "LDA": 126.5, "HSE06": 157.7}, {"member": "n = 4 (Al36Hf8Li4N48)", "r²SCAN+rVV10": 104.3, "r²SCAN": 113.4, "PBEsol": 75.8, "LDA": 71.6, "HSE06": 101.6}, {"member": "n = 6 (Al30Hf12Li6N48)", "r²SCAN+rVV10": 40.6, "r²SCAN": 47.4, "PBEsol": 21.8, "LDA": 19.3, "HSE06": 38.1}], "agreement": {"margin": 2.0, "all methods": {"on_each_member's_sign": {"agree": 5, "disagree": 0}, "on_each_pair's_order": {"agree": 10, "disagree": 0}}, "r²SCAN against r²SCAN+rVV10": {"on_each_member's_sign": {"agree": 5, "disagree": 0}, "on_each_pair's_order": {"agree": 10, "disagree": 0}, "mean_difference": 8.48, "mean_absolute_difference_as_percent_of_the_mean_size": 5.9, "mean_absolute_difference_in_changes_between_members_as_percent_of_their_mean_size": 1.1}, "PBEsol against r²SCAN+rVV10": {"on_each_member's_sign": {"agree": 5, "disagree": 0}, "on_each_pair's_order": {"agree": 10, "disagree": 0}, "mean_difference": -28.2, "mean_absolute_difference_as_percent_of_the_mean_size": 19.8, "mean_absolute_difference_in_changes_between_members_as_percent_of_their_mean_size": 6.4}, "LDA against r²SCAN+rVV10": {"on_each_member's_sign": {"agree": 5, "disagree": 0}, "on_each_pair's_order": {"agree": 10, "disagree": 0}, "mean_difference": -30.5, "mean_absolute_difference_as_percent_of_the_mean_size": 21.4, "mean_absolute_difference_in_changes_between_members_as_percent_of_their_mean_size": 5.7}, "HSE06 against r²SCAN+rVV10": {"on_each_member's_sign": {"agree": 5, "disagree": 0}, "on_each_pair's_order": {"agree": 10, "disagree": 0}, "mean_difference": -2.66, "mean_absolute_difference_as_percent_of_the_mean_size": 1.9, "mean_absolute_difference_in_changes_between_members_as_percent_of_their_mean_size": 0.2}}}, {"quantity": "the barrier on the lowest free path found, in meV per formula unit", "methods_and_checks": ["DFT, from structures that the learned potential PET-MAD proposed. Each semilocal functional has its own relaxations, and any other method is a single point on those of r²SCAN+rVV10. A barrier is its top over the starting state, so it leaves out the larger climb from any lower structure on the way. On a free path the rows of atoms needn't reverse in step, so its barrier depends on the cell's size. The main method is r²SCAN+rVV10. The other methods have only the saddle that is highest in the main one. Barriers have no measured values. The nearest checks against measurements follow, for r²SCAN+rVV10. The steepest slope of a uniform reversal's energy against its polarisation, in stress-free cells, against alloy films' coercive fields: 4.0 times as large on 9 values (mark 50%). This missed our marks. In clamped AlScN it's 6 times. Films switch by nuclei and moving walls. That slope's relative changes, against those of coercive fields: the changes are 39% off; 12 of 14 go the right way. This met our marks."], "members": [{"member": "n = 0 (Al48N48)", "r²SCAN+rVV10": 95.0, "r²SCAN": 91.4, "PBEsol": 92.5, "LDA": 96.0, "HSE06": 92.0}, {"member": "n = 1 (Al45Hf2LiN48)", "r²SCAN+rVV10": 80.5, "r²SCAN": 76.8, "PBEsol": 79.0, "LDA": 82.5, "HSE06": 77.2}, {"member": "n = 2 (Al42Hf4Li2N48)", "r²SCAN+rVV10": 72.3, "r²SCAN": 68.7, "PBEsol": 70.4, "LDA": 73.3, "HSE06": 68.8}, {"member": "n = 4 (Al36Hf8Li4N48)", "r²SCAN+rVV10": 67.4, "r²SCAN": 65.0, "PBEsol": 64.6, "LDA": 66.6, "HSE06": 63.1}, {"member": "n = 6 (Al30Hf12Li6N48)", "r²SCAN+rVV10": 35.2, "r²SCAN": 41.2, "PBEsol": 18.5, "LDA": 16.4, "HSE06": 32.3}], "agreement": {"margin": 2.0, "all methods": {"on_each_member's_sign": {"agree": 5, "disagree": 0}, "on_each_pair's_order": {"agree": 10, "disagree": 0}}, "r²SCAN against r²SCAN+rVV10": {"on_each_member's_sign": {"agree": 5, "disagree": 0}, "on_each_pair's_order": {"agree": 10, "disagree": 0}, "mean_difference": -1.46, "mean_absolute_difference_as_percent_of_the_mean_size": 5.5, "mean_absolute_difference_in_changes_between_members_as_percent_of_their_mean_size": 15.5}, "PBEsol against r²SCAN+rVV10": {"on_each_member's_sign": {"agree": 5, "disagree": 0}, "on_each_pair's_order": {"agree": 10, "disagree": 0}, "mean_difference": -5.08, "mean_absolute_difference_as_percent_of_the_mean_size": 7.2, "mean_absolute_difference_in_changes_between_members_as_percent_of_their_mean_size": 23.6}, "LDA against r²SCAN+rVV10": {"on_each_member's_sign": {"agree": 5, "disagree": 0}, "on_each_pair's_order": {"agree": 10, "disagree": 0}, "mean_difference": -3.12, "mean_absolute_difference_as_percent_of_the_mean_size": 6.7, "mean_absolute_difference_in_changes_between_members_as_percent_of_their_mean_size": 32.7}, "HSE06 against r²SCAN+rVV10": {"on_each_member's_sign": {"agree": 5, "disagree": 0}, "on_each_pair's_order": {"agree": 10, "disagree": 0}, "mean_difference": -3.4, "mean_absolute_difference_as_percent_of_the_mean_size": 4.9, "mean_absolute_difference_in_changes_between_members_as_percent_of_their_mean_size": 2.5}}}, {"quantity": "the polarisation that reverses by the layered hexagonal structure, in μC/cm²", "methods_and_checks": ["DFT, from structures that the learned potential PET-MAD proposed. Each semilocal functional has its own relaxations, and any other method is a single point on those of r²SCAN+rVV10. The nearest checks against measurements follow, for r²SCAN+rVV10. The polarisation, against the remanent one of AlScN, AlBN, AlYN, AlGdN, GaScN and ZnMgO films: 7% off on 15 values (mark 10%); the changes are 37% off; 6 of 6 go the right way. This met our marks."], "members": [{"member": "n = 0 (Al48N48)", "r²SCAN+rVV10": 135.0, "r²SCAN": 134.7, "PBEsol": 133.8, "LDA": 136.0}, {"member": "n = 1 (Al45Hf2LiN48)", "r²SCAN+rVV10": 131.2, "r²SCAN": 131.1, "PBEsol": 130.0, "LDA": 132.1}, {"member": "n = 2 (Al42Hf4Li2N48)", "r²SCAN+rVV10": 128.1, "r²SCAN": 128.0, "PBEsol": 126.9, "LDA": 128.8}, {"member": "n = 4 (Al36Hf8Li4N48)", "r²SCAN+rVV10": 119.7, "r²SCAN": 120.1, "PBEsol": 118.2, "LDA": 119.2}, {"member": "n = 6 (Al30Hf12Li6N48)", "r²SCAN+rVV10": 101.3, "r²SCAN": 103.0, "PBEsol": 96.2, "LDA": 95.3}], "agreement": {"margin": 0.3, "all methods": {"on_each_member's_sign": {"agree": 5, "disagree": 0}, "on_each_pair's_order": {"agree": 10, "disagree": 0}}, "r²SCAN against r²SCAN+rVV10": {"on_each_member's_sign": {"agree": 5, "disagree": 0}, "on_each_pair's_order": {"agree": 10, "disagree": 0}, "mean_difference": 0.32, "mean_absolute_difference_as_percent_of_the_mean_size": 0.4, "mean_absolute_difference_in_changes_between_members_as_percent_of_their_mean_size": 5.7}, "PBEsol against r²SCAN+rVV10": {"on_each_member's_sign": {"agree": 5, "disagree": 0}, "on_each_pair's_order": {"agree": 10, "disagree": 0}, "mean_difference": -2.04, "mean_absolute_difference_as_percent_of_the_mean_size": 1.7, "mean_absolute_difference_in_changes_between_members_as_percent_of_their_mean_size": 10.3}, "LDA against r²SCAN+rVV10": {"on_each_member's_sign": {"agree": 5, "disagree": 0}, "on_each_pair's_order": {"agree": 10, "disagree": 0}, "mean_difference": -0.78, "mean_absolute_difference_as_percent_of_the_mean_size": 1.5, "mean_absolute_difference_in_changes_between_members_as_percent_of_their_mean_size": 19.5}}}]}